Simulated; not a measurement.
{"formula": "Sc6AlSi2", "space_group": "Immm", "property": "relaxed structure and formation energy", "method": {"name": "r²SCAN", "program": "dft", "known_error": "On alloys and other crystals with few anions or none in our tests, it missed measured formation enthalpies by 0.05 eV per atom and volumes by 1.5% on average. Its competing phases and elements may have used any of our builds. Put on one zero, their energies agreed within 0.13 meV per atom in nine of ten, but about one magnetic run in fifty ended in another state."}, "notes": ["A learned potential took the relaxation's first steps, and DFT finished it. No distortion of lower symmetry was looked for, except any that an order of spins or orbitals brings, so the crystal may be unstable against one.", "The hull is built from a list of measured and predicted phases of these elements, in the same method. Most of those were relaxed by a learned potential and then loosely by DFT, which in a few left the potential's cell as it was.", "In our tests the cohesive energies of 22 transition metals missed by 0.4 eV per atom on average, and a compound carries its elements' errors in proportion.", "The states at the Fermi level are averaged over about 0.1 eV.", "A label such as Sc1 counts that element's sites, in the structure's order.", "The formation energy is relative to hcp Sc (ferromagnetic in r²SCAN, unlike the real metal; the moments lower that metal by about 40 meV per Sc atom), fcc Al and diamond Si.", "Our list of phases has no other structure of this formula, so none was compared."], "caution": "Some of these results are doubtful; see the notes after them.", "structure": {"cell": {"a": 8.693, "b": 8.892, "c": 9.661}, "sites": [["Sc", "8l", 0, 0.295, 0.3222], ["Sc", "8m", 0.1975, 0, 0.2478], ["Sc", "8n", 0.1831, 0.276, 0], ["Al", "2a", 0, 0, 0], ["Al", "2c", 0.5, 0.5, 0], ["Si", "4e", 0.3474, 0, 0], ["Si", "4j", 0.5, 0, 0.378]], "relaxed_in": "r²SCAN", "before_relaxation": {"source": "a calculated one from the Alexandria database", "space_group": "Immm", "cell": {"a": 8.697, "b": 8.88, "c": 9.643}, "sites": [["Sc", "8l", 0, 0.2943, 0.3222], ["Sc", "8m", 0.1981, 0, 0.2486], ["Sc", "8n", 0.1834, 0.2759, 0], ["Al", "2a", 0, 0, 0], ["Al", "2c", 0.5, 0.5, 0], ["Si", "4e", 0.3484, 0, 0], ["Si", "4j", 0.5, 0, 0.3778]]}}, "values": {"formation_energy_eV_per_atom": -0.58, "energy_above_hull_meV_per_atom": 29, "cohesive_energy_eV_per_atom": 4.7, "band_gap_eV": 0.0, "states_at_fermi_level_per_eV_per_atom": 0.69, "unenhanced_sommerfeld_coefficient_mJ_per_K2_per_mol_of_atoms": 1.63, "density_g_per_cm3": 3.14, "volume_Å3_per_atom": 20.75, "magnetic_order": "antiferromagnetic", "kind_of_order_is_decided_in_this_method": false, "net_moment_μB_per_formula_unit": 0.0, "dimensions_of_bonding": 3, "is_polar": false, "nearest_neighbours_Å": {"Si–Si": 2.36, "Sc–Si": 2.66, "Sc–Al": 2.92}, "neighbours": {"Sc1": "3 Si (1 at 2.66 and 2 at 2.83 Å), 1 Al at 3.14 Å and 9 Sc at 3.22 to 3.50 Å", "Sc2": "2 Si at 2.73 and 2.91 Å, 2 Al at 2.95 and 2.98 Å and 9 Sc at 3.22 to 3.43 Å", "Sc3": "3 Si (2 at 2.81 and 1 at 2.84 Å), 2 Al at 2.92 and 3.40 Å and 9 Sc at 3.18 to 3.50 Å", "Al1": "8 Sc (4 at 2.92 and 4 at 2.95 Å) and 2 Si at 3.02 Å", "Al2": "12 Sc (4 at 2.98, 4 at 3.14 and 4 at 3.40 Å) [icosahedron]", "Si1": "1 Si at 2.65 Å, 8 Sc (2 at 2.73, 4 at 2.83 and 2 at 2.84 Å) and 1 Al at 3.02 Å", "Si2": "1 Si at 2.36 Å and 8 Sc (2 at 2.66, 4 at 2.81 and 2 at 2.91 Å)"}, "lowest_mixture_of_other_formulas": [{"formula": "Sc5Si3", "space_group": "P6_3/mcm", "share_of_atoms": 0.593, "formation_energy_eV_per_atom": -0.81, "structure_is_from": "the Materials Project"}, {"formula": "Sc3Al", "space_group": "P6_3/mmc", "share_of_atoms": 0.296, "formation_energy_eV_per_atom": -0.295, "structure_is_from": "the Materials Project"}, {"formula": "Sc2Al", "space_group": "P6_3/mmc", "share_of_atoms": 0.111, "formation_energy_eV_per_atom": -0.376, "structure_is_from": "the Materials Project"}], "energy_above_that_mixture_meV_per_atom": 29}, "notes_on_the_results": {"notes": ["The relaxed crystal is itself among the listed phases, one from Alexandria.", "The magnetic order is undecided, since the lowest states are too close to rank with confidence. Only some starts reach its moments, and DFT often gives such a metal moments that the real one lacks, so this one's may not be real."]}, "run_times": {"relaxation_and_ground_state": ["The learned potential PET-MAD, first guess at the structure, which DFT may not use (18 atoms): 18 s on 4 vCPUs (AMD EPYC).", "r²SCAN single point, 2 runs (18 atoms): 15 s (5×5×5 k-mesh, light settings) and 20 s (3×3×3 k-mesh, spin-polarised) on 4 vCPUs (AMD EPYC).", "r²SCAN single point, 14 runs: from 11 s (18 atoms, 256 k-points) to 64 s (36 atoms, 64 k-points, spin-polarised, light settings) on 16 vCPUs (AMD EPYC), summing to 8.1 min.", "r²SCAN relaxation, 2 runs (18 atoms, 108 k-points): 13 s (4 steps) and 32 s (spin-polarised, 5 steps) on 16 vCPUs (AMD EPYC).", "r²SCAN single point with band energies (36 atoms, 128 k-points, bands at 93 k-points, spin-polarised): 2.2 min on 16 vCPUs (AMD EPYC).", "Together these used 3.0 vCPU-hours."]}}